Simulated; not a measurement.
{"material": "amorphous Hf₃₅Te₆₅ oxide", "family": "optical oxide films and glasses", "design": {"base": "Te", "second": "Hf", "second_percent": 35, "third": null, "third_percent": 0, "fourth": null, "fourth_percent": 0}, "nominal_atomic_percent": {"Hf": 11.67, "O": 66.67, "Te": 21.67}, "method": "The learned potential PET-MAD-S 1.6 cooled 6 melts of about 102 atoms (starting temperature 4000 to 4400 K) at 88 to 97 K/ps, with its pressure corrected to DFT's, to 45% of their starting temperature, and then to 300 K in a few ps. r²SCAN+rVV10 then relaxed each glass's atoms and volume at 0 K. Springs kept the hot anions from pairing. So fast a quench leaves more disorder than a real glass has, and the composition may really crystallise or unmix. VASP then calculated the cells in r²SCAN+rVV10 at one k-point, without spin. A cell counts as relaxed if no force is over 0.15 eV/Å. A learned potential proposes how the ions follow a strain or a field, and directions in which it slides are pinned. That can leave one cell's modulus a fifth too high. The moduli are Voigt's averages, an upper bound. Neighbours are counted within 1.32 times the cation's usual distance to its three nearest anions, and their means are over the cations. The mean bond length averages each kind of bond's median. The formation energy is from the elements' crystals and molecules, whose runs had their own cutoff and k-meshes, with no correction. The electrons' responses are plain r²SCAN's. The spectrum is of independent electrons on a finer mesh, with the empty bands raised by HSE06's shift. Tauc's line is fitted where α is 30,000 to 200,000 per cm, and no gap is given where it ends well below the cells' lowest transitions. The index is at 633 nm, from ε∞ in a finite field, with that spectrum's dispersion.", "check_against_measurements": {"summary": "Against measurements on dense films and bulk glasses of oxides and oxynitrides, this method's mean error, and its root-mean-square error in a change, were: density 1% low and 5% (45 cases); Young's modulus 18% low and 21% (29 cases); index 1% high and 3% (34 cases); dielectric constant κ 3% low and 37% (76 cases); Tauc gap 13% low and 23% (31 cases, and 1 with no value). Over amorphous materials of all sorts, they were 1% high and 2% for 50 bond lengths, and 1% high and 13% for 53 coordination numbers. No formation energy or thermal conductivity was compared.", "properties": {"density": {"bar": "met", "least_change_taken_as_resolved": "12%"}, "Young's modulus": {"bar": "missed, with an error in a change of 21% (23% among films), against a bar of 11% and 64% for predicting no change", "least_change_taken_as_resolved": "26%"}, "refractive index": {"bar": "missed, with an error in a change of 4.1% among films, against a bar of 3.5% and 19% for predicting no change", "least_change_taken_as_resolved": "7%"}, "dielectric constant κ": {"bar": "missed, with an error in a change of 37% (45% among films), against a bar of 15% and 90% for predicting no change", "least_change_taken_as_resolved": "57%"}, "Tauc gap": {"bar": "missed, with an error in a change of 23%, against a bar of 9% and 39% for predicting no change", "least_change_taken_as_resolved": "26%"}, "mean bond length": {"bar": "missed, with an error in a change of 2.7% among films, against a bar of 2% and 22% for predicting no change", "least_change_taken_as_resolved": "4%"}, "mean coordination number": {"bar": "missed, with an error in a change of 13% (15% among films), against a bar of 10% and 69% for predicting no change", "least_change_taken_as_resolved": "17%"}}}, "density_g_per_cm3": {"mean": 6.53, "standard_error": 0.072, "cells": 6}, "youngs_modulus_gpa": {"mean": 61.575, "standard_error": 2.462, "cells": 6}, "refractive_index": {"mean": 2.11, "standard_error": 0.021, "cells": 4}, "static_dielectric_constant": {"mean": 17.939, "standard_error": 1.565, "cells": 4}, "tauc_gap_ev": {"mean": 3.621, "standard_error": 0.112, "cells": 4}, "mean_coordination": {"mean": 4.798, "standard_error": 0.044, "cells": 6}, "mean_bond_length_angstrom": {"mean": 2.027, "standard_error": 0.004, "cells": 6}, "formation_energy_ev_per_atom": {"mean": -2.011, "standard_error": 0.011, "cells": 6}, "reuss_lower_bound_on_youngs_modulus_gpa": 53.755, "neighbours": {"Hf": {"O": {"number": 6.634, "median_distance_angstrom": 2.128}}, "O": {"Hf": {"number": 1.16, "median_distance_angstrom": 2.128}, "Te": {"number": 1.239, "median_distance_angstrom": 1.933}}, "Te": {"O": {"number": 3.811, "median_distance_angstrom": 1.933}}}, "spectrum": {"note": "Near and below the gap it includes the defect states that so fast a quench leaves.", "photon_energy_ev": [2.6, 3.1, 3.6, 4.1, 4.6, 5.1, 5.6, 6.1, 6.6], "epsilon_2": [0.0, 0.0, 0.035, 0.346, 1.159, 2.119, 3.291, 4.368, 4.852]}, "notes_on_the_results": {"remarks": ["HSE06's highest filled and lowest empty levels at Γ, which may be a defect's, lie 3.51, 3.98, 3.95, 3.38 eV apart in the cells. It puts the six levels on each side of the gap 0.90 eV further apart, on average, than r²SCAN does.", "Tauc's line is fitted to the cells' mean r²SCAN spectrum of independent electrons, raised by that much, where α is 30,000 to 200,000 cm⁻¹. α first reaches 10,000 cm⁻¹ at 3.95 eV and 100,000 cm⁻¹ at 4.60 eV.", "The cells' own indices are 2.127, 2.054, 2.107, 2.152, and those cells' mean density is 6.492 g/cm³."]}, "run_times": ["melt and quench on the learned potential PET-MAD-S 1.6 (with VASP's single points, to correct its pressure), 6 runs (99 to 102 atoms): 7,448 to 8,954 s each on 4 vCPUs (AMD EPYC).", "r²SCAN+rVV10 relaxation in VASP, 6 runs (99 to 102 atoms): 365 to 1,211 s each on 16 vCPUs (AMD EPYC, Intel Xeon).", "r²SCAN response to a field in VASP, 4 runs (99 to 102 atoms): 797 to 2,673 s each on 16 vCPUs (AMD EPYC, Intel Xeon).", "r²SCAN+rVV10 force constants in VASP, 4 runs (99 to 102 atoms): 390 to 712 s each on 16 vCPUs (AMD EPYC, Intel Xeon).", "r²SCAN+rVV10 elastic constants in VASP, 6 runs (99 to 102 atoms): 799 to 1,484 s each on 16 vCPUs (AMD EPYC, Intel Xeon).", "HSE06 levels in VASP, 4 runs (99 to 102 atoms): 180 to 331 s each on 16 vCPUs (AMD EPYC, Intel Xeon).", "r²SCAN optical spectrum in VASP, 4 runs (99 to 102 atoms): 568 to 1,104 s each on 16 vCPUs (AMD EPYC)."]}